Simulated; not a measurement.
{"property": "cleavage", "host": "TiB2", "host_structure": "AlB2-type", "plane": "(0 0 0 1)", "series": ["The cleavage of AlB2-type TiB2", "The cleavage of AlB2-type crystals on (0 0 0 1)"], "definition": "The work of separation is the energy to part the crystal at a cut, per unit area, and so is the sum of the two new faces' energies. The rigid one moves the two sides apart with no atom relaxed, and the traction is its slope with the opening. The cut is the one with the lowest relaxed work that was found in the plane's own cell, and the lowest work also counts any wider cell that was searched. Griffith's toughness is the stress intensity at which a sharp mode-I crack on this plane releases the lowest work, by anisotropic elasticity in plane strain. It is given as a range over the directions of the crack's front. It leaves out lattice trapping and plastic flow, so a ductile metal's real toughness is far higher. The z axis is the plane's normal, so a slab's upper face is (0 0 0 1).", "method": "r²SCAN in VASP 6.6.1 (a patched build), on 15 atoms that are 16.1 Å thick, in a cell of 3.02 × 3.02 Å at 60°, with about 12.5 Å of vacuum once they're apart. The learned potential PET-MAD ranked 2 cuts of the plane's own cell, and searched the lowest for other forms, in 60 relaxations from shakes and bursts of heat. It searched 1 doubled cell and the 2×2 one likewise, for reconstructions and stepped cuts, in 976 more. r²SCAN then relaxed the starts that are listed, and every value and structure here is DFT's. No atom was added or removed, and a reconstruction of a longer period would be missed. Proposed forms in which a layer peels off were left out, since in a metastable crystal they begin another phase. So were clean faces on which the search's heat or hard shakes had put an atom on another element's site, or sunk one metal below another, which takes diffusion. The slab's middle, with 3 of its atoms, was held as in the crystal. The rest was relaxed on 100 k-points, and the energy is on 243 k-points, with Methfessel–Paxton smearing of 0.2 eV and, where its faces differ, a dipole correction. A relaxation had that only if the slab has a gap and its two vacuum levels differ by over 1 eV. The closed cell has the same points in the plane, and its cut was opened by lengthening its third vector, with fewer points along that as it opens, which can move the curve's tail by up to 3% of the work. All values are from plane waves to 600 eV and the PAW datasets Ti_sv_GW and B_GW. Stresses were corrected for the basis's Pulay stress. Moments, parallel on each face, were tried on any d elements among the atoms that lose bonds. A magnetic state is given if it's over 4 meV lower, so where moments are just setting in, a traction can be too high by a few per cent of the peak. PBEsol, RPBE and r²SCAN+rVV10 repeated the key energies, and the traction at r²SCAN's peak, as single points on its structures, strained to their own lattices, but for r²SCAN+rVV10, which is on r²SCAN's. The other functionals had the starting moments of r²SCAN's magnetic states, and tried no others. Bader's charges are from critic2. Neighbours are listed out to 2.13 Å, or to 1.22 times the nearest one's distance if that is more, and gaps are those on the k-mesh. There is no spin–orbit coupling, zero-point motion or temperature.", "known_errors": "The main method missed its check against published measurements, most of them taken from abstracts or at second hand: Griffith's toughness was off by 64% (1.3 MPa√m) at the median of 12 measured planes of metallic crystals, and too low in 9, as plastic flow adds to the real one, and the order was right in 60% of the pairs whose measurements differ by over 30%. The plane of lowest toughness was one that is seen to cleave most readily in 36 of 47 crystals. In a sample of planes, a finer k-mesh or a thicker slab moved the work by under 1%, but by 3% where a face reconstructs deeply. Single points in a second code, our DFT code, on the same structures gave most works within 2%, and all within about 4%. With dispersion a slab still attracts its images: twice the vacuum raised such functionals' works by up to 0.013 J/m², which is 3% of a layered crystal's. A harder search of the wider cells was then added wherever a wider form competes, except in metallic elements, but such a plane may have a still lower one. The traction is that of the cut of the lowest rigid work, and on the learned potential another cut's peak is over 10% lower in 4% of planes.", "doubts": ["Some of these results are doubtful; see the notes after them."], "rigid_work_of_separation_J_per_m2": {"r2SCAN": 8.75, "PBEsol": 9.22, "RPBE": 7.91, "r2SCAN+rVV10": 9.32}, "relaxed_work_of_separation_J_per_m2": {"r2SCAN": 8.54, "PBEsol": 9.04, "RPBE": 7.74, "r2SCAN+rVV10": 9.12}, "agreement_on_the_lowest_work": "The methods span 1.38 J/m², or 16% of their mean size.", "peak_traction_GPa": {"r2SCAN": 53.7, "PBEsol": 54.9, "RPBE": 48.7, "r2SCAN+rVV10": 54.9}, "agreement_on_the_traction": "The methods span 6.2 GPa, or 12% of their mean size.", "opening_at_the_peak_r2SCAN_ang": 0.66, "Griffith_toughness_r2SCAN_MPa_sqrt_m": [2.1, 2.1], "stiffness_along_the_normal_r2SCAN_GPa": 468, "cut": {"bonds_broken_in_the_cell": "6 Ti–B of 2.38 Å", "outermost_atoms": "1 Ti on the upper face and 2 B on the lower", "gap_between_its_atomic_planes_ang": 1.61, "bonds_broken_per_nm2": 75.7, "rigid_work_per_broken_bond_r2SCAN_eV": 0.72}, "perfect_crystal_r2SCAN": {"space_group": "P6/mmm (191)", "conventional_cell_to_which_the_indices_refer": {"a_ang": 3.025, "c_ang": 3.223, "gamma": 120.0}, "atoms": [{"element": "B", "neighbours_ang": "3 B at 1.746", "bader_charge_e": -0.76}, {"element": "Ti", "neighbours_ang": "12 B at 2.376", "bader_charge_e": 1.52}]}, "rigid_opening_r2SCAN": {"columns": ["opening_ang", "energy_J_per_m2", "traction_GPa", "largest_moment_muB"], "rows": ["0 | 0.0 | -0.05 | –", "0.15 | 0.214 | 26.3 | –", "0.3 | 0.739 | 42.0 | –", "0.45 | 1.44 | 50.3 | –", "0.6 | 2.224 | 53.4 | –", "0.66 | 2.546 | 53.7 | –", "0.8 | 3.293 | 52.7 | –", "1.05 | 4.553 | 47.5 | –", "1.4 | 6.043 | 37.0 | –", "1.9 | 7.46 | 18.8 | 0.43", "2.6 | 8.207 | 5.69 | 0.62", "3.6 | 8.524 | 1.54 | 0.62", "apart | 8.747 | – | 0.59"]}, "starts_on_the_coarser_mesh_r2SCAN": [{"start": "the rigid cut", "work_J_per_m2": 8.85}, {"start": "a trial of moments", "work_J_per_m2": 8.54, "ended": "as the one given"}, {"start": "a shake of the best", "work_J_per_m2": 8.54}], "relaxed_slab_r2SCAN": {"work_function_eV": {"upper_face": 3.66, "lower_face": 6.26}, "moment_muB_per_cell": 1.16, "outermost_atoms_of_the_upper_face": [{"element": "Ti", "depth_ang": 0.0, "moved_outwards_ang": -0.07, "moved_sideways_ang": 0.0, "neighbours_ang": "6 B at 2.318", "bader_charge_e": 0.98, "moment_muB": 0.57}, {"element": "B", "depth_ang": 1.52, "moved_outwards_ang": 0.02, "moved_sideways_ang": 0.0, "neighbours_ang": "3 B at 1.746", "bader_charge_e": -0.87, "moment_muB": -0.01}], "outermost_atoms_of_the_lower_face": [{"element": "B", "depth_ang": 0.0, "moved_outwards_ang": -0.06, "moved_sideways_ang": 0.0, "neighbours_ang": "3 B at 1.746", "bader_charge_e": -0.42, "moment_muB": 0.0}, {"element": "Ti", "depth_ang": 1.5, "moved_outwards_ang": 0.05, "moved_sideways_ang": 0.0, "neighbours_ang": "6 B at 2.303, 6 B at 2.404", "bader_charge_e": 1.56, "moment_muB": 0.0}], "structure": {"cell_ang": [[3.025, 0.0, 0.0], [1.512, 2.619, 0.0], [0.0, 0.0, 27.0]], "atoms_ang": ["B -1.512 -0.873 6.315", "B -1.512 0.873 6.315", "Ti 0.000 0.000 7.817", "B -1.512 -0.873 9.469", "B -1.512 0.873 9.469", "Ti 0.000 0.000 11.088", "B -1.512 -0.873 12.696", "B -1.512 0.873 12.696", "Ti 0.000 0.000 14.307", "B -1.512 -0.873 15.924", "B -1.512 0.873 15.924", "Ti 0.000 0.000 17.542", "B -1.512 -0.873 19.160", "B -1.512 0.873 19.160", "Ti 0.000 0.000 20.683"]}}, "notes_on_the_results": {"doubts": ["r²SCAN gave the host's atoms at the faces moments of up to 0.59 μB, though the crystal isn't a magnet. It tends to overstate metals' magnetism."]}, "run_times": ["r²SCAN relaxation of the crystal, in VASP (3 atoms): 252 s on 16 vCPUs (Intel Xeon).", "a search of cuts and their faces on the learned potential PET-MAD (15 atoms): 183 s on 16 vCPUs (AMD EPYC).", "r²SCAN relaxation of a slab, in VASP, 2 runs (15 atoms): 278 to 453 s each on 16 vCPUs (AMD EPYC).", "r²SCAN relaxation of a slab, from a shake, in VASP (15 atoms): 1,673 s on 16 vCPUs (AMD EPYC).", "r²SCAN single point of the closed cell, in VASP (15 atoms): 102 s on 16 vCPUs (AMD EPYC).", "r²SCAN single point of a slab, in VASP, 2 runs (15 atoms): 666 to 3,760 s each on 16 vCPUs (AMD EPYC).", "r²SCAN single point of a partly opened cut, in VASP, 11 runs (15 atoms): 106 to 490 s each on 16 vCPUs (AMD EPYC, Intel Xeon).", "PBEsol relaxation of the crystal, in VASP (3 atoms): 46 s on 16 vCPUs (AMD EPYC).", "PBEsol single point of the closed cell, in VASP (15 atoms): 63 s on 16 vCPUs (AMD EPYC).", "PBEsol single point of a slab, in VASP, 2 runs (15 atoms): 262 to 350 s each on 16 vCPUs (AMD EPYC, Intel Xeon).", "PBEsol single point of a partly opened cut, in VASP (15 atoms): 76 s on 16 vCPUs (AMD EPYC).", "RPBE relaxation of the crystal, in VASP (3 atoms): 54 s on 16 vCPUs (AMD EPYC).", "RPBE single point of the closed cell, in VASP (15 atoms): 86 s on 16 vCPUs (AMD EPYC).", "RPBE single point of a slab, in VASP, 2 runs (15 atoms): 380 to 420 s each on 16 vCPUs (AMD EPYC).", "RPBE single point of a partly opened cut, in VASP (15 atoms): 79 s on 16 vCPUs (Intel Xeon).", "r²SCAN+rVV10 single point of the closed cell, in VASP (15 atoms): 135 s on 16 vCPUs (AMD EPYC).", "r²SCAN+rVV10 single point of a slab, in VASP, 2 runs (15 atoms): 771 to 1,366 s each on 16 vCPUs (AMD EPYC).", "r²SCAN+rVV10 single point of a partly opened cut, in VASP (15 atoms): 183 s on 16 vCPUs (AMD EPYC).", "a search of faces in a wider cell on the learned potential PET-MAD, 4 runs (30 to 60 atoms): 305 to 1,558 s each on 16 vCPUs (AMD EPYC, Intel Xeon).", "r²SCAN phonons and stiffness of the unstrained crystal, in VASP (24 atoms): 1,337 s on 32 vCPUs (AMD EPYC)."]}